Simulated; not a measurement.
{"step": "SiCl2N(C(CH3)(NCH3))(CH3)* → SiClN(C(CH3)(NCH3))(CH3)* + Cl*", "face": "δ-Ni₂Si(100)", "about": "Part of a network of reactions for the thermal atomic layer deposition of Ni2Si on itself. The slab was cut from the crystal at rev-vdW-DF2's lattice (a = 5.016, b = 3.715, c = 7.040 Å), and is 6.9 Å thick, with its lowest 44% of atoms held and Ni outermost. In rev-vdW-DF2 it had the lowest surface energy, by only 1 to 3%, of 57 endings of 9 low-index faces that aren't polar, each in its smallest cell, at chemical potentials midway between those of the film's equilibria with its two neighbouring solids. In rev-vdW-DF2's tests of this slab with Cl, CO and an adatom, a finer k-mesh than the energies' moved an energy of adsorption by up to 0.007 eV (0.5%), a wider cell (where the site was the same) by 0.009 eV (0.7%), and more held layers by 0.07 eV (5.0%), where the percentages are of those energies' mean size. The film is taken to be this form of the crystal, though it may grow in another, or be amorphous.", "method": "Plane-wave PAW DFT in our DFT code. rev-vdW-DF2 made the structures and vibrations, from starts that learned potentials proposed, and r²SCAN+rVV10, optB88-vdW and RPBE are single points on those structures. optB88-vdW is close kin to rev-vdW-DF2, so their agreement shows little, and RPBE has no dispersion, so it binds large fragments too weakly. A star marks what is adsorbed. Each fragment is alone in its cell on a clean face, where a film that grows is crowded and rough. Energies are electronic, with no zero-point energy unless they say so. The slab is Ni48Si24, with its lowest 32 atoms held, in a cell of 1.05 nm² by 25 Å, with a dipole correction. Its k-mesh is 2×2 shifted for structures and 3×3 for energies, which are extrapolated from a Gaussian smearing of 0.2 eV. Each energy had a search for lower electronic states. rev-vdW-DF2's also tested for a magnet, and the other methods have spin only where it found one. Wavenumbers are with the slab held still, so by the reduced mass the stretch of a bond to one of its atoms is too low, by up to about half where that atom is much the lighter. Reactants and products are each at their lowest found, and apart, from runs that aren't among those timed here. Atoms count as bonded within 1.22 times the sum of their covalent radii plus 0.1 Å, and hollows of different stacking aren't told apart.", "search": "The learned potential PET-MAD began 18 scans and 40 guesses with the bonds half made, and refined the lowest, which it also tried at 24 other places. Another learned potential climbed from 32 copies of the lowest tops. DFT tried 3 of the lowest paths, and a lower one may exist. Moves between sites and conformers are taken to be faster than the step. One calculator jumped between all these structures, which is the likely cause of any warning on its trajectory's energy.", "known_errors": ["Against 15 barriers of small molecules on Ru, Rh, Ir and NiAl, derived from measurements (three are those of functionals that match molecular beams, one of them RPBE), the mean absolute error was 0.41 eV (46% of the mean size) in rev-vdW-DF2, 0.50 (55%) in r²SCAN+rVV10, 0.35 (39%) in optB88-vdW and 0.16 (18%) in RPBE. On average rev-vdW-DF2 put the 7 from the gas 0.56 eV (77%) too low, the 5 splittings on the surface 0.29 eV (31%) too low and the 3 recombinations 0.28 eV (22%) too high. In rev-vdW-DF2, 29 differences between them of over 0.2 eV (0.87 on average) were 58% off, and 86% had the right sign. So rev-vdW-DF2 missed our pass mark (0.2 eV and 25%, with differences under 50% off and 85% right in sign). RPBE met it. Trends between faces are barely tested. No measured case had a halogen, a precursor or a large ligand, or was on Mo or a silicide.", "A random 162 steps were searched again on PET-MAD alone, about three times as hard and from another seed. In rev-vdW-DF2 its top was over 0.1 eV lower (about 14% of a typical barrier) in 24, and that much higher in 11. Only 10 of the lower ones were converged saddles that lead to the products, and those were at most 0.5 eV lower.", "As a test of the program alone, VASP made r²SCAN+rVV10 single points on the same structures for 1099 steps of smaller fragments without spin. Its barriers differed from our DFT code's by a mean 0.004 eV (0.6% of their mean size), and by at most 0.03."], "outcome": "The top is a saddle that was converged on DFT's forces, with a negative curvature along its mode. DFT relaxations from its two sides gave the structures before and after it. Those could stop at 0.05 eV/Å, so either may be a shelf and no true minimum.", "top_above_the_reactants_eV": {"rev-vdW-DF2": 0.25, "r²SCAN+rVV10": 0.15, "optB88-vdW": 0.39, "RPBE": 0.74, "range": "0.59 eV, 154% of their mean size (0.24 eV without RPBE)"}, "reaction_energy_eV": {"rev-vdW-DF2": -0.29, "r²SCAN+rVV10": -0.38, "optB88-vdW": -0.18, "RPBE": -0.29, "range": "0.20 eV, 70% of their mean size (0.20 eV without RPBE)", "signs": "agree"}, "rates": {"about": "By transition-state theory, at kT/h over the highest in free energy of the top and the two sides, with no tunnelling, diffusion or count of equivalent paths. Where two fragments meet, a constant is per site, and is to be multiplied by both coverages. The adsorbate's atoms vibrate harmonically on a rigid slab, with imaginary modes and those under 50 cm⁻¹ raised to that, which understates the entropy of what is loosely bound.", "°C": [200, 300, 400], "forward": {"rev-vdW-DF2_zero_point_change_to_the_top_eV": -0.01, "rev-vdW-DF2_prefactor_over_the_top_at_300_°C_per_s": "9.6e+11", "log10_rate_constant_per_s": {"rev-vdW-DF2": [9.3, 9.8, 10.1], "r²SCAN+rVV10": [10.4, 10.7, 10.9], "optB88-vdW": [7.9, 8.6, 9.1], "RPBE": [4.2, 5.5, 6.5], "range": [6.2, 5.2, 4.4], "range_without_RPBE": [2.5, 2.1, 1.8]}}, "backward": {"rev-vdW-DF2_zero_point_change_to_the_top_eV": 0.02, "rev-vdW-DF2_prefactor_over_the_top_at_300_°C_per_s": "2.9e+11", "log10_rate_constant_per_s": {"rev-vdW-DF2": [5.5, 6.5, 7.3], "r²SCAN+rVV10": [5.7, 6.7, 7.4], "optB88-vdW": [5.2, 6.3, 7.1], "RPBE": [0.3, 2.3, 3.6], "range": [5.4, 4.4, 3.8], "range_without_RPBE": [0.5, 0.4, 0.3]}}}, "in_rev-vdW-DF2": {"apart": {"SiCl2N(C(CH3)(NCH3))(CH3)*": "N to 1 Ni; Si to 2 Ni and 1 Si; Cl to 1 Ni", "SiClN(C(CH3)(NCH3))(CH3)*": "N to 1 Ni; Si to 3 Ni and 1 Si", "Cl*": "Cl to 2 Ni"}, "along_the_path": {"before": {"eV_against_the_top_on_the_structures_mesh": -0.13, "parting_Si16–Cl18_Å": 2.31, "bonded": "N to 1 Ni and 1 Si; Si to 3 Ni and 1 Si; Cl to 1 Ni (×2)"}, "top": {"eV_against_the_top_on_the_structures_mesh": 0.0, "parting_Si16–Cl18_Å": 3.32, "bonded": "N to 1 Ni and 1 Si; Si to 3 Ni and 2 Si; Cl to 1 Ni (×2)"}, "after": {"eV_against_the_top_on_the_structures_mesh": -0.21, "parting_Si16–Cl18_Å": 3.85, "bonded": "N to 1 Ni and 1 Si; Si to 3 Ni and 2 Si; Cl to 1 Ni; Cl to 2 Ni"}}, "at_the_top": {"bonds_to_the_slab_Å": {"N5–Si(s)": [1.94], "N5–Ni(s)": [2.21], "Si16–Ni(s)": [2.24, 2.27, 2.29], "Si16–Si(s)": [2.82, 2.82], "Cl17–Ni(s)": [2.42], "Cl18–Ni(s)": [2.22]}, "own_bonds_Å": {"C1–N5": 1.48, "N5–C6": 1.36, "C6–C7": 1.5, "C6–N11": 1.34, "N11–C12": 1.48, "N11–Si16": 1.83, "Si16–Cl17": 2.2}, "bader_charge_e": -0.54, "bader_charges_e": {"C1": 0.29, "N5": -1.31, "C6": 0.98, "C7": 0.02, "N11": -1.42, "C12": 0.3, "Si16": 1.47, "Cl17": -0.65, "Cl18": -0.56}, "work_function_eV": {"clean": 4.95, "with_it": 4.18}, "d_band_centre_of_the_bonded_atoms_when_clean_eV": -1.55, "largest_move_of_a_slab_atom_Å": 0.31, "wavenumbers_cm-1": "25i 58 63 73 92 112 124 137 148 170 171 199 223 243 247 277 283 326 365 396 429 445 529 554 649 825 949 988 1014 1079 1083 1103 1105 1149 1330 1347 1378 1400 1405 1413 1420 1427 1438 1445 1484 2935 2939 2943 2992 3008 3013 3023 3058 3067", "structure_Å": "C1 0.00 0.00 1.85; H2 0.36 0.30 2.85; H3 -0.95 -0.56 1.93; H4 -0.19 0.91 1.28; N5 1.06 -0.77 1.16; C6 1.70 -1.67 1.95; C7 0.91 -2.51 2.92; H8 1.21 -2.30 3.96; H9 1.12 -3.58 2.73; H10 -0.16 -2.35 2.80; N11 3.03 -1.80 1.90; C12 3.66 -2.92 2.62; H13 3.21 -3.87 2.32; H14 3.56 -2.78 3.71; H15 4.73 -2.95 2.37; Si16 4.06 -0.59 1.00; Cl17 5.77 -0.49 2.37; Cl18 2.76 2.25 2.12; Si(s) 1.74 -0.15 -0.55; Ni(s) 0.23 -1.91 -0.56; Ni(s) 3.96 -0.56 -1.29; Si(s) 4.54 -2.79 -0.71; Ni(s) 3.38 1.38 0.18; Ni(s) 6.05 -1.15 0.07"}}, "run_times": ["a search for a fragment's poses with the learned potential PET-MAD (90 atoms): 844 s on 16 vCPUs (Intel Xeon).", "a search for a step's saddles with the learned potential PET-MAD (90 atoms): 804 s on 16 vCPUs (AMD EPYC).", "rev-vdW-DF2 search for a saddle and its ends in our DFT code, with the learned potential PET-MAD choosing the steps, 2 runs (90 atoms): 299 to 469 s each on 16 vCPUs (AMD EPYC).", "rev-vdW-DF2 relaxation of a slab in our DFT code (72 atoms): 23 s on 16 vCPUs (AMD EPYC).", "rev-vdW-DF2 single point on a slab in our DFT code, with a search for lower electronic states, 3 runs (72 to 90 atoms): 17 to 353 s each on 16 vCPUs (AMD EPYC, Intel Xeon).", "r²SCAN+rVV10 single point on a slab in our DFT code, with a search for lower electronic states, 2 runs (72 to 90 atoms): 100 to 505 s each on 16 vCPUs (AMD EPYC, Intel Xeon).", "optB88-vdW single point on a slab in our DFT code, with a search for lower electronic states, 2 runs (72 to 90 atoms): 37 to 62 s each on 16 vCPUs (AMD EPYC).", "RPBE single point on a slab in our DFT code, with a search for lower electronic states, 2 runs (72 to 90 atoms): 30 to 145 s each on 16 vCPUs (AMD EPYC, Intel Xeon).", "searches for saddles and their ends with a learned potential, and not DFT (90 atoms): 51 s on one shared H100.", "rev-vdW-DF2 force constants of an adsorbate by finite differences in our DFT code, 3 runs (90 atoms): 470 to 635 s each on 16 vCPUs (AMD EPYC)."]}